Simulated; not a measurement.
{"formula": "Cs4Pa3Si4O17", "space_group": "C2/m", "property": "band gap", "method": {"name": "HSE06, without phonons or spin–orbit coupling", "program": "dft", "known_error": "We have no test on such magnets, and in our tests on four magnetic dioxides of actinides HSE06 missed the measured gap by 0.3 eV on average."}, "notes": ["HSE06 with spin–orbit coupling isn't set up here for magnets.", "Spin–orbit coupling, which is left out, splits a partly filled f shell, and may change this gap markedly.", "The remaining notes are on the crystal's structure and ground state.", "Few compounds of Pa have been made, so a missing competing phase is likelier than usual.", "A partly filled 5f shell has several states in r²SCAN, and a calculation can end in one that is up to 0.1 eV per atom above the lowest, with another gap and another ranking of the magnetic orders.", "r²SCAN can give a metal moments that are too large, or that the real one lacks, and can choose the wrong order."], "caution": "The crystal's structure or ground state is in some doubt; see the notes after the results.", "values": {"band_gap_eV": 0.21, "gap_type": "direct", "valence_top_at": "Γ", "conduction_bottom_at": "Γ", "least_direct_gap_eV": 0.21, "band_gap_with_spin_orbit_eV": null, "sizes_of_the_largest_moments_within_atomic_spheres_μB": {"Pa": 0.38}}, "structure": {"cell": {"a": 11.699, "b": 7.594, "c": 11.998, "beta": 107.54}, "sites": [["Cs", "4i", 0.3171, 0, 0.4823], ["Cs", "4i", 0.3503, 0, 0.0782], ["Pa", "2a", 0, 0, 0], ["Pa", "4i", 0.0508, 0, 0.6873], ["Si", "8j", 0.1602, 0.2947, 0.2335], ["O", "2c", 0, 0, 0.5], ["O", "4i", 0.0954, 0, 0.8772], ["O", "4i", 0.3863, 0, 0.7857], ["O", "8j", 0.091, 0.2024, 0.3172], ["O", "8j", 0.1239, 0.204, 0.105], ["O", "8j", 0.1959, 0.2046, 0.7029]], "relaxed_in": "r²SCAN", "starting_structure": "a guess, made by putting other elements into another crystal's structure, and relaxing or resizing it with learned potentials"}, "ground_state": {"method": "r²SCAN", "program": "dft", "energy_above_hull_meV_per_atom": 0, "band_gap_eV": 0.0, "band_gap_with_spin_orbit_eV": 0.0, "magnetic_order": "ferromagnetic", "kind_of_order_is_decided_in_this_method": false}, "notes_on_the_results": {"notes": ["Both edges belong to the majority spin.", "The remaining notes are on the crystal's structure and ground state.", "The ground state's moments on protactinium are the spins alone, without the orbital moments that spin–orbit coupling brings. The real moments on protactinium, and their order, may be quite different, or they may vanish.", "The magnetic order is undecided, since the lowest states are too close to rank with confidence.", "The ground state's Fermi level lies less than 0.1 eV above a gap of about 3.4 eV, with 1 electron between them for every 28 atoms. A functional without exact exchange, or a high symmetry, can spread out a carrier that the real crystal traps. r²SCAN puts the filled 5f levels of protactinium too high and the empty ones too low, which can close a gap, and then makes its magnetic order unreliable. Such salts are usually insulators, so the real crystal may well have a gap."]}, "run_times": {"this_property": ["HSE06 single point with band energies, 3 runs (28 atoms, 36 k-points, spin-polarised): from 7.7 min (bands at 4 k-points) to 15 min (bands at 5 k-points) on 32 vCPUs, summing to 37 min.", "PBEsol+U single point, 2 runs (28 atoms, 9 k-points, spin-polarised): 15 s to 1.7 min each on 4 vCPUs (AMD EPYC).", "PBEsol+U search for the lowest filling of the orbitals (28 atoms, 9 k-points, spin-polarised, light settings): 8.1 min on 4 vCPUs (AMD EPYC).", "Together these used 20 vCPU-hours."]}}